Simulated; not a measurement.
{"formula": "Cu4O3", "space_group": "I4_1/amd", "property": "the gap and the moments in a hybrid functional", "method": {"name": "a hybrid functional, starting from the crystal as relaxed in r²SCAN", "program": "dft", "settings": {"hybrid": "r2SCANh"}, "run_in": "r²SCANh", "as_run": ["The DFT code calculated the crystal as relaxed in r²SCAN, with no atom moved and in its magnetic order, in r²SCANh, which has 10% exact exchange at every range, with the rest of exchange and correlation from r²SCAN."], "in_general": "Bands and any moments are made self-consistent in the hybrid from the ground state's magnetic order, with atoms held and without spin–orbit coupling. The less a crystal screens, the more exact exchange it needs. In our tests against 125 nonmagnetic solids' measured gaps, HSE06 was mostly nearer where PBE0 gave under 5 eV, which averaged 0.5 too wide. PBE0 was nearer above. Beyond 6.5 eV both fell short. The DFT code gives the levels and the moments, and our own scripts find the band edges among them."}, "notes": ["The DFT code calculated the crystal as relaxed in r²SCAN, with no atom moved and in its magnetic order, in r²SCANh, which has 10% exact exchange at every range, with the rest of exchange and correlation from r²SCAN."], "structure": {"origin_choice": 2, "cell": {"a": 5.799, "c": 9.846}, "sites": [["Cu", "8c", 0, 0, 0], ["Cu", "8d", 0, 0, 0.5], ["O", "4a", 0, 0.75, 0.125], ["O", "8e", 0, 0.25, 0.1366]], "relaxed_in": "r²SCAN", "starting_structure": "a measured one from the Crystallography Open Database"}, "values": {"band_gap_by_r²SCANh_in_eV": 1.83}, "notes_on_the_results": {"notes": ["Band gap (r²SCANh): 1.83 eV, direct. That is in the zone of the magnetic cell, which is twice as large as the crystal's primitive cell and folds its bands. r²SCAN's own gap is 0.60 eV, and its least direct gap is 0.72 eV.", "Moments in r²SCANh: Cu1 0.67 (0.57 before) μB, with a net moment of 0.00 μB per formula unit."]}, "run_times": {"this_calculation": ["r²SCANh single point (28 atoms, 32 k-points, spin-polarised): 1.9 min on 16 vCPUs (Intel Xeon).", "r²SCANh single point with band energies (28 atoms, 32 k-points, bands at 1 k-point, spin-polarised): 2.5 min on 32 vCPUs (Intel Xeon).", "Together these used 1.9 vCPU-hours."]}}